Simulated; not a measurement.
{"formula": "Bi2W2O9", "space_group": "Pbcn", "property": "point defect", "of": {"defect": "F on O's site", "site": ["O", "8d", 0.2498, 0.0121, 0.414]}, "method": {"name": "HSE06 supercell at one k-point, with the atoms held where r²SCAN left them after a search in PBEsol, and corrected for its size", "program": "VASP 6.6.1, with our DFT code for the band gap and the permittivities, and pydefect 0.10.1 for the correction", "known_error": "Twenty donors' levels were 0.13 eV from measured ones on average, but the eight deeper than 0.1 eV were 0.3 off and the worst 1.2."}, "notes": ["Only the nearest neighbours are listed, so longer bonds may be left out.", "In such a compound of Bi and W, HSE06's gap may be too wide as well as too narrow, and the levels' depths err with it."], "caution": "Some of these results are doubtful; see the notes after them.", "values": {"host_band_gap_eV": 3.57, "stable_charges": null, "transition_levels": null}, "structure": {"cell": {"a": 23.837, "b": 5.437, "c": 5.458}, "sites": [["Bi", "8d", 0.1963, 0.2282, 0.134], ["W", "8d", 0.0764, 0.2543, 0.6666], ["O", "4c", 0, 0.6911, 0.25], ["O", "8d", 0.0655, 0.0423, 0.4256], ["O", "8d", 0.0879, 0.4695, 0.9937], ["O", "8d", 0.1514, 0.1809, 0.7269], ["O", "8d", 0.2498, 0.0121, 0.414]], "relaxed_in": "r²SCAN", "starting_structure": "a measured one from the Crystallography Open Database"}, "ground_state": {"method": "r²SCAN", "program": "our DFT code", "energy_above_hull_meV_per_atom": 0, "magnetic_order": "none"}, "notes_on_the_results": {"notes": ["Charges from +1 to −1 were calculated, in a supercell of 208 atoms whose images lie 10.9 Å apart. There, at one mean-value k-point, away from Γ, VASP relaxed 13 defect structures with PBEsol, and then, with r²SCAN, the best at each charge that the defect held. A relaxation stops, often at its first step in the second functional, once it is predicted to gain under 4 meV more in the first or 8 meV in the second, and that gain is counted. One that runs out of steps may have up to 50 meV left. The size correction (after Kumagai and Oba) uses a static permittivity of 31 to 56 by axis. Of three sites it is on the one that is lowest at a charge of +1, by 0.23 and 0.36 eV in PBEsol. Its other charges were started only there, and on another site its levels may differ. Of the five sites that O has, only three were calculated.", "VASP then ran HSE06 on two of the defect's structures and on the perfect cell, with the atoms held. Those are the states that were stable in r²SCAN or might become so, and the hybrid hasn't tested any other charge. The valence-band top is the perfect cell's highest level, moved by r²SCAN's step from its k-point to the true top, and the gap of 3.6 eV is HSE06's by our DFT code. These values leave out spin–orbit coupling, which narrows the ground state's gap by 0.09 eV.", "The study in r²SCAN has these doubts. At a charge of −1, but for the move of the conduction-band bottom to HSE06's, electrons are bound hardly more deeply than in the perfect crystal, if at all, and may lie on the host. So that charge isn't counted. Whether a charge more negative than +1 is stable isn't known, since that turns on an energy that this method can't give. The hybrid ran only on its structures, so a level beside a charge of −1 isn't settled here either.", "A carrier that is widely spread in r²SCAN isn't shown to be localised in the hybrid. In so small a cell its exchange with itself and the size correction then make its level too deep, so that isn't settled.", "A charge of −1 isn't counted, since its last carriers may belong to the host, and stay near the defect only in so small a cell. But it may be a real state of the defect.", "As the Fermi level rises through the gap, the defect's charge seems to go from +1 to −1. (+1/−1) isn't settled, and came out 3.16 eV above the valence-band top and 0.41 eV below the conduction-band bottom. It takes more than one electron at once (negative U), and there the charge 0 lies 0.40 eV higher by a hydrogen-like estimate.", "Counting from the valence-band top, the study from r²SCAN's energies, in the same gap, has (+1/−1) at 3.37 eV. Not all of that study's levels are settled.", "At a charge of +1, it has 4 Bi at 2.31 to 2.65 Å and 5 O at 2.66 to 2.74 Å, where O had 4 Bi at 2.18 to 2.52 Å and 5 O at 2.72 to 2.76 Å. At a charge of −1, it has 4 Bi at 2.32 to 2.62 Å and 5 O at 2.65 to 2.75 Å, where O had 4 Bi at 2.18 to 2.52 Å and 5 O at 2.72 to 2.76 Å.", "At a charge of −1 the extra electrons spread widely from each of the search's usual starting structures that settled in PBEsol, whose conduction band lies too low. So four distorted starting structures were relaxed again at a k-point where that band lies 0.24 eV higher. None gave a settled structure with those electrons localised in the gap. A DX centre isn't ruled out.", "The remaining notes are on the crystal's structure and ground state.", "Without spin–orbit coupling, a wide gap in r²SCAN of an oxide of Bi is typically within about 10% of the measured edge of absorption."]}, "run_times": {"this_property": ["Our DFT code, r²SCAN single point (52 atoms, 18 k-points): 34 s on 4 vCPUs (AMD EPYC).", "Our DFT code, HSE06 single point with band energies (52 atoms, 18 k-points, bands at 4 k-points): 5.3 min on 32 vCPUs (AMD EPYC).", "Our DFT code, r²SCAN single point with band energies (52 atoms, 30 k-points, bands at 4 k-points): 18 s on 16 vCPUs (AMD EPYC).", "Our DFT code, r²SCAN DFPT Γ-point phonons, permittivity and Born charges with their ground state (52 atoms, 24 k-points, further k-points of its own for the field's response): 6.8 min on 16 vCPUs (AMD EPYC).", "pydefect, finite-size charge corrections, 17 runs: 3 to 6 s each on 4 vCPUs, summing to 65 s.", "Its runs, timed or not, include those on the perfect crystal, and the semilocal search for the defect's structures."]}}